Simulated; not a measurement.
{"formula": "Ba2Hf3Se8", "space_group": "C2/m", "property": "electric field gradients and quadrupole couplings", "method": {"name": "r²SCAN+rVV10", "program": "dft", "known_error": "In our tests on 74 crystals, 83 quadrupole couplings of various elements lay typically 10% from the measured ones, and within 25% four times in five, though small ones can be far off."}, "notes": ["The gradients are for atoms at rest. Vzz is the tensor's principal value of largest size. A coupling is the size of eQVzz/h, for the isotope's tabulated quadrupole moment Q (Stone, IAEA, INDC(NDS)-0833, 2021). A site's number counts its element's sites in the structure's order.", "Spin–orbit coupling is left out, which can move the gradients at and beside Hf. In our tests it moved some heavy elements' by next to nothing, and Bi's in Bi₂Se₃ by over half.", "The remaining notes are on the crystal's structure and ground state.", "The gap in r²SCAN+rVV10 is typically 20 to 30% too narrow, by our tests.", "With spin–orbit coupling a gap in r²SCAN+rVV10 is usually too narrow, so it needn't be nearer the real one than the gap without."], "caution": "Some of these results are doubtful; see the notes after them.", "values": {"sites": {"Ba": {"Vzz_1e21_V_per_m2": -10.5, "asymmetry": 0.09, "Vzz_axis": "at 50° to its shortest bond (to Se)", "isotope": "137Ba", "quadrupole_coupling_size_MHz": 59.9, "highest_NQR_line_MHz": 30.0}, "Hf1": {"Vzz_1e21_V_per_m2": 10.5, "asymmetry": 0.11, "isotope": "177Hf", "quadrupole_coupling_size_MHz": 854, "highest_NQR_line_MHz": 183}, "Hf2": {"Vzz_1e21_V_per_m2": -7.4, "asymmetry": 0.36, "isotope": "177Hf", "quadrupole_coupling_size_MHz": 603, "highest_NQR_line_MHz": 127}, "Se1": {"Vzz_1e21_V_per_m2": -3.9, "asymmetry": 0.93}, "Se2": {"Vzz_1e21_V_per_m2": -5.13, "asymmetry": 0.7}, "Se3": {"Vzz_1e21_V_per_m2": -5.0, "asymmetry": 0.88}}}, "structure": {"cell": {"a": 15.482, "b": 7.836, "c": 6.819, "beta": 107.66}, "sites": [["Ba", "4i", 0.2588, 0, 0.8266], ["Hf", "2a", 0, 0, 0], ["Hf", "4h", 0, 0.2612, 0.5], ["Se", "4i", 0.1001, 0, 0.3955], ["Se", "4i", 0.3896, 0, 0.5417], ["Se", "8j", 0.0988, 0.238, 0.8941]], "relaxed_in": "r²SCAN+rVV10", "starting_structure": "a calculated one from the Alexandria database"}, "ground_state": {"method": "r²SCAN+rVV10", "program": "dft", "energy_above_hull_meV_per_atom": 75, "magnetic_order": "none"}, "notes_on_the_results": {"notes": ["Where the asymmetry is near 1, Vzz's sign and axis say little."]}, "run_times": {"this_property": ["r²SCAN+rVV10 single point with electric field gradients (13 atoms, 120 k-points): 18 s on 16 vCPUs (AMD EPYC)."]}}